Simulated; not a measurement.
{"formula": "Ba3PaF10", "space_group": "Cmcm", "property": "effective masses", "method": {"name": "r²SCAN without spin–orbit coupling or phonons, as the bare bands' conductivity masses, averaged over each edge's carriers at 300 K", "program": "The DFT code and BoltzTraP2 26.3.1"}, "notes": ["A carrier's mass is the harmonic mean over directions.", "The distance to the next band is the least at one k-point, among the states within 0.1 eV of the edge.", "A density-of-states mass is that of one band with both spins which would hold as many carriers.", "The moments are held in their order, which a real crystal may have lost at 300 K. Another order, even of nearly the same energy, can halve or double a heavy mass.", "Values are capped at 50 mₑ. A heavier mass is only rough, and the interpolation's noise can make it far too light.", "In reality an actinide's 5f bands are much changed by spin–orbit coupling and by correlation, which are left out, so the figures for any edge that is made of them are only a rough guide.", "Coordinates of k are in the reciprocal axes of the conventional cell.", "The remaining notes are on the crystal's structure and ground state.", "Few compounds of Pa have been made, so a missing competing phase is likelier than usual.", "A partly filled 5f shell has several states in r²SCAN, and a calculation can end in one that is up to 0.1 eV per atom above the lowest, with another gap and another ranking of the magnetic orders.", "r²SCAN puts the filled 5f levels of protactinium too high and the empty ones too low, so the real gap may be much wider than r²SCAN's, as it was by 1.5 to 2 eV in our tests of three dioxides.", "With spin–orbit coupling a gap in r²SCAN is usually too narrow, so it needn't be nearer the real one than the gap without.", "r²SCAN can choose the wrong magnetic order, or give one to a crystal that really has none."], "caution": "Some of these results are doubtful; see the notes after them.", "structure": {"cell": {"a": 11.175, "b": 13.481, "c": 6.284}, "sites": [["Ba", "4c", 0, 0.1088, 0.25], ["Ba", "8g", 0.219, 0.3898, 0.25], ["Pa", "4c", 0, 0.6779, 0.25], ["F", "8e", 0.1356, 0, 0], ["F", "8f", 0, 0.4048, 0.0532], ["F", "8g", 0.1768, 0.5912, 0.25], ["F", "16h", 0.1232, 0.2267, 0.5238]], "relaxed_in": "r²SCAN", "starting_structure": "a guess, made by putting other elements into another crystal's structure, and relaxing or resizing it with learned potentials"}, "values": {"electron_mass_mₑ": "over 50", "electron_masses_by_direction_mₑ": {"along c": 30, "along a": "over 50", "along b": "over 50"}, "electron_density_of_states_mass_mₑ": 21, "effective_density_of_conduction_states_at_300_K_per_cm3": 2.3e+21, "conduction_bottom_at": "zone-boundary point k = (0, 1, 0.5)", "distance_to_the_next_conduction_band_of_its_spin_eV": 0.0, "distance_to_the_conduction_bottom_of_the_other_spin_eV": 0.62, "hole_mass_mₑ": "over 50", "hole_masses_by_direction_mₑ": {"along c": "over 50", "along a": "over 50", "along b": "over 50"}, "hole_density_of_states_mass_mₑ": 25, "effective_density_of_valence_states_at_300_K_per_cm3": 3.2e+21, "valence_top_at": "zone-boundary point k = (0, 0, 0.5)", "distance_to_the_next_valence_band_of_its_spin_eV": 0.0, "distance_to_the_valence_top_of_the_other_spin_eV": "over 3"}, "ground_state": {"method": "r²SCAN", "program": "dft", "energy_above_hull_meV_per_atom": 0, "magnetic_order": "ferromagnetic", "kind_of_order_is_decided_in_this_method": false}, "notes_on_the_results": {"notes": ["Electrons, whose edge lies at the zone-boundary point k = (0, 1, 0.5): 29.6 mₑ along c, 1100 along a and 13000 along b, with a harmonic mean of 86. Their density-of-states mass, that of one band with both spins which would hold as many carriers as all their valleys do, is 20.6 mₑ. Two bands of one spin meet at the edge, to within 5 meV. The other spin's edge lies about 0.62 eV higher.", "The valence band comes within 0.02 eV of its top at the zone-boundary point k = (0, 1, 0.5) too.", "Holes, whose edge lies at the zone-boundary point k = (0, 0, 0.5): 210 mₑ along c, 5400 along a and 10000 along b, with a harmonic mean of 600. Their band comes within 0.02 eV of that edge at the zone-boundary point k = (0, 1, 0.5), where the gap counts as direct. Their density-of-states mass, that of one band with both spins which would hold as many carriers as all their valleys do, is 25.4 mₑ. Two bands of one spin meet at the edge, to within 5 meV. The other spin's edge lies about 5.35 eV lower.", "The gap of these bands, 0.93 eV, is well under HSE06's, 3.25, so their edges may be other states than the real ones, or have other shapes.", "The remaining notes are on the crystal's structure and ground state.", "The ground state's moments on protactinium are the spins alone, without the orbital moments that spin–orbit coupling brings. The real moments on protactinium, and their order, may be quite different, or they may vanish.", "The magnetic order is undecided, since the lowest states are too close to rank with confidence."], "on_the_method": {"known_error": "We have no test on magnets or on bands as narrow as its electrons' and holes', whose masses depend strongly on the functional, and whose real carriers often hop as small polarons."}}, "run_times": {"this_property": ["r²SCAN single point with band energies, 4 runs (28 atoms, 90 k-points, spin-polarised): from 39 s (bands at 24 k-points) to 6.2 min (bands at 320 k-points) on 16 vCPUs (Intel Xeon), summing to 12 min.", "BoltzTraP2, band interpolation and Boltzmann transport (28 atoms, 8 bands, 27 irreducible k-points): 3 s on 4 vCPUs (AMD EPYC).", "Together these used 3.1 vCPU-hours."]}}